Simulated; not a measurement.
{"material": "amorphous Zr₇₀Ti₃₀ oxide", "nominal_atomic_percent": {"O": 66.67, "Ti": 10.0, "Zr": 23.33}, "how_its_cells_were_made": "The learned potential PET-MAD-S 1.6 cooled 6 melts of about 100 atoms (starting temperature 3600 to 3900 K) at 79 to 240 K/ps, with its pressure corrected to DFT's, to 45% of their starting temperature, and then to 300 K in a few ps. VASP, in r²SCAN+rVV10 without spin, then relaxed each glass's atoms and volume at 0 K. Springs kept the hot anions from pairing. So fast a quench leaves more disorder than a real glass has, and the composition may really crystallise or unmix.", "cell": "Number 2 of 6. One cell's values scatter about the glass's.", "atoms_in_the_cell": {"O": 66, "Ti": 10, "Zr": 23}, "structure": {"method": "A learned potential's quench, last relaxed in r²SCAN+rVV10 by our DFT code.", "cubic_cell_side_angstrom": 10.596, "positions_angstrom": {"O": [[1.94, 8.31, 0.95], [6.01, 8.19, 0.21], [3.08, 6.29, 1.72], [0.35, 7.64, 9.53], [10.38, 2.58, 0.25], [1.23, 5.59, 3.82], [10.59, 0.19, 6.95], [8.22, 2.23, 1.75], [9.97, 3.08, 5.17], [1.7, 2.08, 7.23], [8.99, 10.33, 1.48], [8.65, 5.69, 8.88], [6.77, 0.19, 0.25], [5.22, 9.88, 2.04], [5.44, 6.14, 8.38], [1.74, 7.8, 5.14], [5.3, 2.7, 0.21], [3.61, 7.47, 9.94], [1.85, 3.63, 1.74], [8.47, 5.09, 0.96], [4.09, 0.97, 7.49], [6.08, 5.28, 0.17], [3.57, 2.49, 3.89], [0.42, 6.21, 1.46], [8.57, 0.9, 4.25], [7.4, 3.51, 3.63], [3.62, 3.76, 7.75], [8.81, 1.78, 7.56], [5.11, 4.18, 2.62], [3.29, 8.74, 3.14], [4.1, 6.6, 6.25], [5.28, 1.35, 5.17], [1.24, 0.01, 10.52], [6.47, 7.05, 5.24], [10.03, 4.01, 2.83], [5.12, 3.93, 5.44], [3.27, 0.9, 1.76], [7.98, 5.03, 6.47], [3.11, 4.79, 9.98], [0.3, 5.71, 6.12], [2.51, 0.34, 5.02], [7.56, 8.45, 8.86], [9.44, 10.3, 9.59], [6.23, 3.71, 7.86], [0.19, 8.88, 2.51], [9.54, 8.01, 7.06], [2.45, 4.17, 5.35], [5.09, 9.03, 7.87], [0.09, 1.22, 2.81], [7.76, 3.04, 9.96], [10.14, 9.31, 4.89], [2.44, 2.14, 9.86], [8.56, 7.89, 0.77], [10.42, 3.72, 7.8], [5.7, 1.57, 2.59], [3.51, 6.24, 4.07], [6.87, 0.27, 8.25], [5.62, 7.49, 2.68], [4.29, 10.33, 10.12], [8.04, 9.0, 3.5], [7.53, 9.6, 6.13], [1.99, 6.23, 7.82], [2.34, 9.24, 7.71], [0.52, 4.98, 9.84], [9.15, 6.38, 4.12], [4.91, 9.36, 4.99]], "Ti": [[9.04, 2.41, 3.46], [10.44, 2.15, 6.72], [4.85, 7.57, 4.3], [5.67, 2.94, 3.95], [9.67, 10.22, 3.35], [10.18, 5.01, 4.51], [5.02, 0.99, 0.92], [6.17, 9.54, 9.34], [2.24, 5.96, 5.69], [10.23, 4.6, 1.07]], "Zr": [[1.41, 1.72, 1.23], [4.13, 8.17, 1.26], [3.71, 7.52, 7.98], [8.8, 9.98, 7.71], [1.81, 3.68, 8.73], [3.51, 2.48, 6.09], [7.23, 9.18, 1.7], [5.71, 10.48, 6.52], [6.01, 5.4, 6.52], [1.34, 9.6, 5.93], [6.86, 3.78, 1.38], [1.63, 7.46, 2.95], [8.41, 7.92, 5.19], [8.23, 3.72, 8.07], [3.07, 4.41, 3.13], [2.74, 0.32, 8.96], [7.48, 6.69, 10.19], [10.55, 9.03, 0.42], [10.38, 6.37, 8.01], [1.91, 6.39, 10.54], [4.06, 0.26, 3.62], [8.7, 1.37, 10.58], [4.94, 4.24, 9.37]]}}, "density": {"method": "The volume that VASP's r²SCAN+rVV10 gave after the learned potential's quench.", "known_error": "It was 4% from the measured density (root mean square) in 45 oxide glasses and dense films.", "g_per_cm3": 5.07}, "thermal_conductivity": {"method": "Calculated by the harmonic theory of Allen and Feldman, in r²SCAN+rVV10 without spin, by our plane-wave PAW DFT code. That relaxed the cell's atoms again at its volume, to 0.003 eV/Å, and found its force constants by perturbation theory, at 500 eV and Γ. They were interpolated to 4×4×4 wavevectors, with the long-ranged forces of the Born charges. A mode's diffusivity sums its couplings to the others by the heat flux, and we gave that sum's delta function a Gaussian's standard deviation of 1.2 meV, which is four spacings of the lower half of the modes. The modes have Bose–Einstein statistics, and the structure is frozen at every temperature. Anharmonicity, the long free paths of sound waves, any electrons' heat and a film's interfaces are left out.", "known_error": "It usually reads low, and it failed its check on films. For about 55 bulk oxide glasses at room temperature, it gave a median 0.8 of the measured value, and 0.65 to 1.1 for eight in ten. About a quarter of those were measured as diffusivities, which we multiplied by our own heat capacities. For 19 oxide and nitride films the median was 0.8 too, but that range was 0.5 to 1.6, and it predicted the changes between one laboratory's films no better than assuming none. In–Zn and In–Ga–Zn oxides read 0.45 to 0.75, and no oxide of Hf or Zr could be checked. Other temperatures are nearly unchecked, and the cold values can be much lower still, as Si₃N₄'s was at 100 K.", "at_300_k_w_per_m_k": 1.08, "along_x_y_and_z_at_300_k_w_per_m_k": [1.04, 1.06, 1.14], "by_temperature_w_per_m_k": {"100 K": 0.495, "150 K": 0.722, "200 K": 0.885, "250 K": 1.0, "300 K": 1.08, "400 K": 1.18, "500 K": 1.24, "600 K": 1.27}}, "dielectric_response": {"method": "Perturbation theory in r²SCAN+rVV10 by our DFT code, on a shifted 2×2×2 mesh, with the ions' part from the harmonic modes at Γ. One soft mode can dominate that part in a cell.", "known_error": "These weren't themselves checked against measurements. In 356 oxide cells both constants were a median 2% above those of a method in VASP, whose static constant erred by about 25% against measured oxides. That one was 1.6 to 1.8 times too high for five of nine films with much La or Zr, and only 0.4 to 0.6 of the four highest measured constants, those of Nb₂O₅, SrTa₂O₆, LaLuO₃ and a bismuth borate.", "electronic_dielectric_constant": 5.01, "static_dielectric_constant": 27.1, "mean_born_charges_e": {"O": -2.63, "Ti": 5.03, "Zr": 5.36}}, "notes_on_the_results": {"remarks": ["1 of the 6 melts showed Bragg peaks at first, and ended amorphous only when cooled again, faster."]}, "run_times": ["r²SCAN+rVV10 relaxation, perturbation theory with a field and Allen–Feldman sums in our DFT code (99 atoms): 480 s on 16 vCPUs (AMD EPYC)."]}